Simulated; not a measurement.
{"formula": "Ba3Pd4Sb4", "space_group": "Pmmm", "property": "relaxed structure and formation energy", "method": {"name": "r²SCAN+rVV10", "program": "dft"}, "notes": ["A learned potential took the relaxation's first steps, and DFT finished it. No distortion of lower symmetry was looked for, except any that an order of spins or orbitals brings, so the crystal may be unstable against one.", "The values with spin–orbit coupling rest on a further run, with no atom moved. All the others leave it out.", "The hull is built from a list of measured and predicted phases of these elements, in the same method. Most of those were relaxed by a learned potential and then loosely by DFT, which in a few left the potential's cell as it was.", "In our tests the cohesive energies of 22 transition metals missed by 0.4 eV per atom on average, and a compound carries its elements' errors in proportion.", "The states at the Fermi level are averaged over about 0.1 eV.", "A label such as Ba1 counts that element's sites, in the structure's order.", "The formation energy is relative to bcc Ba, fcc Pd (ferromagnetic in r²SCAN+rVV10, unlike the real metal; the moments lower that metal by about 10 meV per Pd atom) and rhombohedral Sb."], "structure": {"cell": {"a": 4.688, "b": 4.688, "c": 13.531}, "sites": [["Ba", "1a", 0, 0, 0], ["Ba", "2r", 0, 0.5, 0.3027], ["Pd", "1c", 0, 0, 0.5], ["Pd", "1h", 0.5, 0.5, 0.5], ["Pd", "2s", 0.5, 0, 0.1934], ["Sb", "2s", 0.5, 0, 0.3898], ["Sb", "2t", 0.5, 0.5, 0.1079]], "relaxed_in": "r²SCAN+rVV10", "before_relaxation": {"source": "a calculated one from the Open Quantum Materials Database", "space_group": "Pmmm", "cell": {"a": 4.715, "b": 4.716, "c": 13.681}, "sites": [["Ba", "1a", 0, 0, 0], ["Ba", "2r", 0, 0.5, 0.3029], ["Pd", "1c", 0, 0, 0.5], ["Pd", "1h", 0.5, 0.5, 0.5], ["Pd", "2s", 0.5, 0, 0.1932], ["Sb", "2s", 0.5, 0, 0.3889], ["Sb", "2t", 0.5, 0.5, 0.1074]]}}, "values": {"formation_energy_eV_per_atom": -0.94, "energy_above_hull_meV_per_atom": 17, "cohesive_energy_eV_per_atom": 4.18, "band_gap_eV": 0.0, "states_at_fermi_level_per_eV_per_atom": 0.3, "unenhanced_sommerfeld_coefficient_mJ_per_K2_per_mol_of_atoms": 0.71, "density_g_per_cm3": 7.4, "volume_Å3_per_atom": 27.04, "magnetic_order": "none", "formation_energy_with_spin_orbit_eV_per_atom": -0.937, "band_gap_with_spin_orbit_eV": 0.0, "states_at_fermi_level_with_spin_orbit_per_eV_per_atom": 0.3, "dimensions_of_bonding": 3, "is_polar": false, "nearest_neighbours_Å": {"Pd–Sb": 2.61, "Ba–Pd": 3.51, "Ba–Sb": 3.52}, "neighbours": {"Ba1": "4 Pd at 3.51 Å and 8 Sb at 3.62 Å", "Ba2": "6 Sb (4 at 3.52 and 2 at 3.53 Å) and 8 Pd (4 at 3.55 and 4 at 3.63 Å)", "Pd1 and Pd2": "4 Sb at 2.78 Å, 4 Pd at 3.32 Å and 4 Ba at 3.55 Å", "Pd3": "3 Sb (2 at 2.61 and 1 at 2.66 Å) and 6 Ba (2 at 3.51 and 4 at 3.63 Å)", "Sb1": "5 Pd (1 at 2.66 and 4 at 2.78 Å), 1 Sb at 2.98 Å and 4 Ba at 3.52 Å", "Sb2": "2 Pd at 2.61 Å (127° apart), 1 Sb at 2.92 Å and 6 Ba (2 at 3.53 and 4 at 3.62 Å)"}, "lowest_mixture_of_other_formulas": [{"formula": "BaPdSb", "space_group": "P-6m2", "share_of_atoms": 0.545, "formation_energy_eV_per_atom": -1.019, "structure_is_by_analogy": true}, {"formula": "BaPd2Sb2", "space_group": "P4/nmm", "share_of_atoms": 0.455, "formation_energy_eV_per_atom": -0.873, "structure_is_from": "the Materials Project"}], "energy_above_that_mixture_meV_per_atom": 12}, "notes_on_the_results": {"notes": ["The crystal lies 17 meV per atom above another structure of this formula, one from Alexandria in space group C2/m. That structure has a formation energy of −0.958 eV per atom and 27.1 Å³ per atom, and is listed with 11 atoms in its primitive cell. On its own mesh of k-points, that structure's gap is zero in r²SCAN+rVV10.", "No lower state came from starting with parallel spins."], "on_the_method": {"known_error": "On compounds with a large volume per atom in our tests, it missed measured formation enthalpies by 0.06 eV per atom and volumes by 1.7% on average. Its competing phases and elements may have used any of our builds. Put on one zero, their energies agreed within 0.13 meV per atom in nine of ten, but about one magnetic run in fifty ended in another state."}}, "run_times": {"relaxation_and_ground_state": ["The learned potential PET-MAD, first guess at the structure, which DFT may not use (11 atoms): 11 s on 4 vCPUs (AMD EPYC).", "r²SCAN+rVV10 single point, 2 runs (11 atoms): 11 s (32 k-points, spin-polarised) and 22 s (120 k-points, light settings) on 4 vCPUs.", "r²SCAN+rVV10 single point, 3 runs (11 atoms): from 6 s (120 k-points, spin-polarised, light settings) to 13 s (324 k-points) on 16 vCPUs, summing to 32 s.", "r²SCAN+rVV10 relaxation (11 atoms, 120 k-points, 5 steps): 12 s on 16 vCPUs (Intel Xeon).", "r²SCAN+rVV10 single point with band energies (11 atoms, 144 k-points, bands at 164 k-points): 25 s on 16 vCPUs (Intel Xeon).", "r²SCAN+rVV10 single point with density of states (11 atoms, 72 k-points, 576-point k-mesh for the density of states): 10 s on 16 vCPUs (AMD EPYC).", "r²SCAN+rVV10+SOC single point with density of states (11 atoms, 72 k-points, 576-point k-mesh for the density of states): 37 s on 16 vCPUs (Intel Xeon).", "Together these used 34 vCPU-minutes."]}}